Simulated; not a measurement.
{"formula": "Sc2HfZr", "space_group": "R3m", "property": "magnetic ground state among collinear orders", "method": {"name": "r²SCAN", "program": "dft", "known_error": "On metals with no moment on V to Ni or in an f shell in our tests, it told rightly whether a magnet has a net moment or is an antiferromagnet in 4 of 7, gave moments to 7 of 18 that have no magnetic order, and made weak magnets' moments several times too large. Its competing phases and elements may have used any of our builds. Put on one zero, their energies agreed within 0.13 meV per atom in nine of ten, but about one magnetic run in fifty ended in another state."}, "notes": ["The moments are spins alone, and a site's is that within a sphere whose radius is about 0.4 of its atom's shortest bond.", "A label such as Sc1 counts that element's sites, in the structure's order.", "The values with spin–orbit coupling rest on a further run, with no atom moved and the spins started along c. All the others leave it out."], "caution": "Some of these results are doubtful; see the notes after them.", "structure": {"cell": {"a": 3.226, "c": 31.294}, "sites": [["Sc", "3a", 0, 0, 0], ["Sc", "3a", 0, 0, 0.1642], ["Hf", "3a", 0, 0, 0.416], ["Zr", "3a", 0, 0, 0.5814]], "relaxed_in": "r²SCAN", "starting_structure": "a calculated one from the Alexandria database"}, "values": {"magnetic_order": "antiferromagnetic", "kind_of_order_is_decided_in_this_method": false, "net_moment_μB_per_formula_unit": 0.0, "site_moments_μB": {"Sc1": [0.27, -0.27], "Sc2": [0.13, -0.13], "Zr": [0.03, -0.03]}, "with_spin_orbit": {"sizes_of_spin_moments_μB": {"Sc": {"from": 0.12, "to": 0.26}}}, "without_it_on_the_same_k_points": {"sizes_of_spin_moments_μB": {"Sc": {"from": 0.12, "to": 0.26}}}, "list_of_orders": [{"order": "the ground state's order (spins opposed in all of the Sc1–Sc1 pairs at 10.60 Å)", "energy_meV_per_magnetic_atom": -2.5}, {"order": "parallel spins on Sc1 with Sc2 opposed", "energy_meV_per_magnetic_atom": 0}, {"order": "no moments", "energy_meV_per_magnetic_atom": 4.9}]}, "ground_state": {"method": "r²SCAN", "program": "dft", "energy_above_hull_meV_per_atom": 69}, "notes_on_the_results": {"notes": ["By their coarse meshes of k-points, the list's energies can be several meV off.", "The magnetic order is undecided, since the lowest states are too close to rank with confidence. The values are for one of them. Spins are parallel out to 5.59 Å, and opposed in all of the Sc1–Sc2 pairs at 5.61 Å and in none at 6.07 Å. The spins form (001) layers 5.1 to 5.3 Å apart, two up and two down. DFT often gives a metal weak moments that the real one lacks, so this one's may not be real.", "This is the lowest state found from five collinear starts. The list's distances and energies, per Sc, are from rougher runs with fewer k-points, on the structure relaxed from parallel spins. With the full k-points, and relaxed only where that promised a gain, this state lies 2.0 meV per Sc below the state whose large Sc spins are parallel. Relaxing this order promised next to no gain, so its structure is the one to which the parallel start relaxed."]}}